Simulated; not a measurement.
{"formula": "K6H5Cl", "space_group": "C2/m", "property": "refractive index and optical absorption", "method": {"name": "r²SCAN by independent particles, moved to HSE06's gap, without excitons, local fields, phonons or spin–orbit coupling", "program": "dft", "known_error": "In our tests on 54 crystals with direct gaps over 1.2 eV, it missed the refractive index measured below the gap by 3% on average, while Abbe numbers were about a quarter too high, and absorption near the edge was often only half the measured."}, "notes": ["The onsets rest on HSE06's gap, which is too narrow in such halides, and leave out excitons, which lower a real edge and so take back part of that error. In our tests on five, that gap lay from 1.5 eV under the measured edge of absorption to 0.3 above it.", "Coordinates of k are in the reciprocal axes of the conventional cell.", "The remaining notes are on the crystal's structure and ground state.", "The gap in r²SCAN is typically 20 to 30% too narrow, by our tests."], "values": {"refractive_index_at_long_wavelengths": 1.57, "electronic_permittivity": 2.45, "refractive_index_at_589_nm": 1.6, "birefringence_at_long_wavelengths": 0.001, "birefringence_at_589_nm": 0.001, "abbe_number": 21, "onset_of_direct_absorption_at_1_per_μm_eV": 4.93, "onset_above_band_gap_eV": 0.02, "onset_of_direct_absorption_at_10_per_μm_eV": 5.01, "direct_absorption_at_589_nm_per_μm": 0, "efficiency_of_an_ideal_solar_cell_0.5_μm_thick_by_direct_absorption_percent": 0.0}, "structure": {"cell": {"a": 7.115, "b": 12.331, "c": 7.101, "beta": 109.45}, "sites": [["K", "4i", 0.2382, 0, 0.7647], ["K", "8j", 0.2377, 0.1758, 0.2451], ["H", "2a", 0, 0, 0], ["H", "4g", 0, 0.3333, 0], ["H", "4h", 0, 0.167, 0.5], ["Cl", "2d", 0, 0.5, 0.5]], "relaxed_in": "r²SCAN", "starting_structure": "a calculated one from the Alexandria database"}, "ground_state": {"method": "r²SCAN", "program": "dft", "energy_above_hull_meV_per_atom": 12, "magnetic_order": "none"}, "notes_on_the_results": {"notes": ["Every transition is moved up by 0.62 eV, which makes the least direct gap 4.93 eV, as in HSE06. That is also its band gap, to within 0.02 eV.", "The transition across r²SCAN's least direct gap, at the zone-boundary point k = (0, 1, 0), is allowed: its Kane energy 2|p|²/m is 1.92 eV, as a mean over polarisations. That is summed over the 2 transitions within about 0.03 eV of the lowest.", "The polarisations' onsets lie close together: their spread, from where one reaches 1 per μm to where all do, is 0.03 eV.", "Up to 12 eV, the mean ε₂, smoothed by 0.1 eV, has peaks of 3.9 at 5.7 eV and 2.2 at 9.1 eV."]}, "run_times": {"this_property": ["HSE06 single point with band energies (12 atoms, 3×3×3 k-mesh, bands at 6 k-points): 12 s on 16 vCPUs (Intel Xeon).", "r²SCAN single point with independent-particle optics (12 atoms, 4×4×4 k-mesh, 88 bands, k·p interpolation between the k-points): 45 s on 4 vCPUs (Intel Xeon).", "r²SCAN single point with independent-particle optics (12 atoms, 4×4×4 k-mesh, 1 k-point for the optics, 28 empty bands): 18 s on 4 vCPUs (Intel Xeon).", "Together these used 7.4 vCPU-minutes."]}}